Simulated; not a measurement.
{"formula": "AgHg2InSe4", "space_group": "Cm", "property": "plasma frequency and Fermi velocity", "method": {"name": "r²SCAN+rVV10", "program": "The DFT code and BoltzTraP2 26.3.1", "known_error": "In our tests on 28 metals, its plasma frequencies missed the measured ones by 13% in the median and were mostly too high, most of all in the magnets Fe and FeSn, at 1.7 and 2.6 times the measured."}, "notes": ["The remaining notes are on the crystal's structure and ground state.", "r²SCAN+rVV10 puts Cu's and Ag's filled d levels too high, so such a compound's gap is typically 0.6 to 1.1 eV too narrow, and can close."], "caution": "Some of these results are doubtful; see the notes after them.", "values": {"plasma_frequency_eV": null, "rms_fermi_velocity_1e5_m_per_s": null, "resistivity_times_mean_free_path_1e-16_ohm_m2": null}, "structure": {"cell": {"a": 15.786, "b": 4.29, "c": 7.438, "beta": 116.58}, "sites": [["Ag", "2a", 0, 0, 0], ["Hg", "2a", 0.2285, 0, 0.8406], ["Hg", "2a", 0.7594, 0, 0.4211], ["In", "2a", 0.4927, 0, 0.4447], ["Se", "2a", 0.0417, 0, 0.6841], ["Se", "2a", 0.3079, 0, 0.2674], ["Se", "2a", 0.57, 0, 0.2079], ["Se", "2a", 0.8151, 0, 0.8065]], "relaxed_in": "r²SCAN+rVV10", "starting_structure": "a calculated one, made by putting other elements into a structure from the Materials Project or the Crystallography Open Database and relaxing it with the learned potential PET-OMat"}, "ground_state": {"method": "r²SCAN+rVV10", "program": "dft", "energy_above_hull_meV_per_atom": 29, "magnetic_order": "none"}, "notes_on_the_results": {"notes": ["BoltzTraP2 interpolated the bands from 15806 irreducible k-points. The sums over the Fermi surface are at 300 K, without spin–orbit coupling. The plasma frequency is Drude's, unscreened. All electrons are taken to have one mean free path λ, which isn't calculated. Correlations that make electrons heavier are left out. The figures below failed a check, so they are only a guide, and aren't given as values.", "The plasma frequency is 0.38 eV along b, 0.22 at 5° from a and 0.21 at 5° from the normal to the ab plane, with a root mean square of 0.28. The root-mean-square velocity is 3.52 × 10⁵ m/s. On their own k-mesh, these sums have 0.007 states per eV and atom at the Fermi level.", "The resistivity times λ is 1400 × 10⁻¹⁶ Ω m² along b, 4900 at 12° from [10−1] and 5400 at 31° from [101], with a harmonic mean of 2700. A product of over 999 isn't given as a value, since it is only rough, and the k-mesh's noise can make it far too low.", "With under 0.02 states per eV and atom at the Fermi level the sums are unsure, since the k-meshes may miss or misjudge such small pockets of carriers. The valence and conduction bands overlap by next to nothing, if at all, so the number of carriers depends strongly on the temperature."]}, "run_times": {"this_property": ["r²SCAN+rVV10 single point with band energies (8 atoms, 192 k-points, bands at 112 k-points): 36 s on 4 vCPUs (Intel Xeon 6975P-C).", "r²SCAN+rVV10 single point with band energies, 4 runs (8 atoms, 192 k-points): from 4 s (bands at 320 k-points) to 6 s (bands at 1,872 k-points) on one H100 GPU, summing to 17 s.", "r²SCAN+rVV10 single point with band energies, 15 runs (8 atoms, 192 k-points): from 12 s (bands at 320 k-points) to 1.7 min (bands at 1,976 k-points) on 16 vCPUs, summing to 16 min.", "BoltzTraP2, band interpolation and Boltzmann transport, 4 runs (8 atoms, 3 bands): from 2 s (112 irreducible k-points) to 19 s (1,938 irreducible k-points) on 4 vCPUs (Intel Xeon), summing to 29 s.", "BoltzTraP2, band interpolation and Boltzmann transport, 2 runs (8 atoms, 3 bands): 1.7 min (5,615 irreducible k-points) and 12 min (15,806 irreducible k-points) on 32 vCPUs (Intel Xeon).", "Together these used 12 vCPU-hours and 17 s of an H100."]}}